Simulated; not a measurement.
{"formula": "SrCa2Ti2O7", "space_group": "P4_2/mnm", "property": "band gap", "method": {"name": "HSE06, without phonons or spin–orbit coupling, but for the values that name the coupling", "program": "dft", "known_error": "In our tests on 25 oxides of early transition metals to which it gave 2 to 4 eV, HSE06 missed the measured gap, mostly an edge of absorption, by 0.4 eV on average, and was usually too wide."}, "values": {"band_gap_eV": 3.57, "gap_type": "direct", "valence_top_at": "Γ", "conduction_bottom_at": "Γ", "least_direct_gap_eV": 3.57, "band_gap_with_spin_orbit_eV": 3.57}, "structure": {"cell": {"a": 5.501, "c": 19.355}, "sites": [["Sr", "4f", 0.2479, 0.2479, 0], ["Ca", "8j", 0.2311, 0.2311, 0.1859], ["Ti", "8j", 0.2483, 0.2483, 0.397], ["O", "4e", 0, 0, 0.0885], ["O", "4e", 0, 0, 0.3835], ["O", "4g", 0.2809, 0.7191, 0], ["O", "8h", 0, 0.5, 0.1018], ["O", "8j", 0.2935, 0.2935, 0.2998]], "relaxed_in": "r²SCAN", "starting_structure": "a calculated one from the Open Quantum Materials Database"}, "ground_state": {"method": "r²SCAN", "program": "dft", "energy_above_hull_meV_per_atom": 10, "band_gap_eV": 2.47, "magnetic_order": "none"}, "notes_on_the_results": {"notes": ["Spin–orbit coupling doesn't change the gap in r²SCAN on this structure, and so is taken not to change HSE06's."]}, "run_times": {"this_property": ["HSE06 single point with band energies (48 atoms, 16 k-points, bands at 4 k-points): 84 s on 16 vCPUs (Intel Xeon).", "r²SCAN+SOC single point with band energies (48 atoms, 16 k-points, with a search for the band edges over many further k-points): 47 s on 16 vCPUs (Intel Xeon).", "Together these used 35 vCPU-minutes.", "Of these, the runs added for a study of the band edges with spin–orbit coupling (methods run: r²SCAN+SOC) used 13 vCPU-minutes.", "A calculation may also rest on runs that weren't added for it."]}}